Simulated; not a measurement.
{"formula": "VCo4Al5", "space_group": "P4/mmm", "property": "altermagnetism and spin splitting", "method": {"name": "r²SCAN", "program": "dft", "known_error": "Its classing of a given order agreed with a second analysis for all 137 antiferromagnets in our tests, so it is as sure as the calculated order and structure."}, "notes": ["The remaining notes are on the crystal's structure and ground state.", "r²SCAN puts the magnetic metals Cr, Fe and Co too low in energy beside many of their compounds, so one that has been made can seem unstable, most of all where that element is among its competing phases.", "r²SCAN can give a metal moments that are too large, or that the real one lacks, and can choose the wrong order."], "structure": {"cell": {"a": 2.784, "c": 15.548}, "sites": [["V", "1a", 0, 0, 0], ["Co", "2g", 0, 0, 0.2182], ["Co", "2g", 0, 0, 0.4063], ["Al", "1d", 0.5, 0.5, 0.5], ["Al", "2h", 0.5, 0.5, 0.1251], ["Al", "2h", 0.5, 0.5, 0.3123]], "relaxed_in": "r²SCAN", "starting_structure": "a calculated one from the Alexandria database"}, "values": {"is_altermagnet": false, "largest_spin_moment_within_a_sphere_μB": 1.6}, "ground_state": {"method": "r²SCAN", "program": "dft", "energy_above_hull_meV_per_atom": 11, "magnetic_order": "antiferromagnetic"}, "notes_on_the_results": {"notes": ["In the calculated order, spins are opposed in all of the Co1–Co1 pairs at 2.78 Å and in all of the Co2–Co2 pairs at 2.78 Å. An element's sites are numbered as they come in the structure. The real crystal's pattern can be another.", "It isn't an altermagnet, since a translation takes one spin's atoms to the other's, which makes the two spins' bands the same at every k-point. None of the orders that were searched is one."]}}